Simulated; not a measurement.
{"film": "amorphous In–Hf–Zn oxide (In:Hf:Zn = 3:1:2)", "atoms_in_a_cell": {"In": 30, "Hf": 10, "Zn": 20, "O": 85}, "method": "Plane-wave PAW calculations in our DFT code, on periodic amorphous cells of 52 to 72 metal atoms, which a learned potential quenched and r²SCAN relaxed. The other methods are single points there, and the nuclei are at rest. DD-PBE0 has 1/ε∞ of exact exchange, and HISS is a double range-separated hybrid. DD-RSH-CAM has Thomas and Fermi's range here, counting any filled outer d shells, which isn't fitted to ε(q) as the published method's is. In the gaps that share is 0.251 and that range 1.27 Å⁻¹, while for ε∞ DD-PBE0's share is 1.11 over r²SCAN's ε∞ of the cell. The structures are from the one k-point (¼, ¼, ¼), and the levels and masses from a 2×2×2 mesh that includes Γ. Permittivities are by perturbation theory, with the field on a shifted 2×2×2 mesh in r²SCAN, and at that one k-point in DD-PBE0, which lowered a hybrid's ε∞ by 1% in a cell of InGaZnO₄. The middle of the smooth cutoff is at 540 eV, or 510 in the hybrids and 570 in TASK, and the ageing's trials were at 330.", "film's_making": "The film is modelled by 6 cubic and periodic cells of 145 atoms, with no surface and no hydrogen of their own. They're fully oxidised (In at +3, Hf at +4, Zn at +2), so no cation dopes them, and they have no carriers. A learned potential cooled each from a melt, at 30 K/ps from 1,900 to 700 K, at no pressure. Its cations began mixed at random, and cells so small can't show whether they would separate. 1 more of this film's cells was dropped for beginning to crystallise. r²SCAN relaxed the cells to zero pressure, though a cube keeps a shear stress, mostly of 1 to 2 GPa, and aged them: it put a vacancy (neutral, and +2) or a proton at each O, or a hydride beside each metal atom, relaxed, undid that and relaxed again, and kept forms that were over 0.04 eV lower with no O–O or metal–metal bond. A wider search can still find lower ones. A sputtered or ALD film isn't made so, and its structure may differ.", "definitions": "The gap is from the highest filled level to the lowest empty one. The former is a localised tail state, so it isn't a Tauc gap. An edge's zero is the electrostatic potential within 0.5 Å of the O nuclei, less the free atom's, as a mean. It depends on the PAW datasets, so only changes between films in one method mean anything. Those aren't band offsets, since the zero moves with O's neighbours, as a core level does. The mass is the mean of three at the conduction band's minimum, with no carriers. The ions' part is harmonic and at fixed strain, and one soft mode can raise it greatly, so a film's is its cells' median. A metal atom is bonded to each O within 2.65 Å for In, 2.75 Å for Hf and 2.5 Å for Zn. The number of atoms that a state is spread over is the inverse of the sum of their shares' squares. Bragg strength is the mean of the three largest |⟨exp(ik·r)⟩|², and crystal-like atoms are counted by Steinhardt's q₆, each for the more ordered of the cations and the anions. A cell that passed 0.35 or 25% was dropped.", "known_errors": "The following tests are of the same methods in amorphous In–Ga–Zn oxides, and not in this film. In one cell of InGaZnO₄, Γ alone gave gaps within 0.05 eV (1.1%) of this mesh's in r²SCAN, TASK, HSE06, PBE0, DD-RSH-CAM and G₀W₀, and finer meshes raised r²SCAN's ε∞ by 0.4%. G₀W₀'s gap there, at Γ, was 21% wider from HSE06 than from r²SCAN. Before any ageing, eight cells of InGaZnO₄ that were three times as large had mean gaps at Γ 11 ± 4% narrower in r²SCAN and 7 ± 2% in HSE06 than eight of 168 atoms (with standard errors). So the gap isn't converged in size, probably since a larger cell holds a deeper tail state. In r²SCAN those cells were 1.3 ± 0.8% denser, and their mean bonds 0.1 to 0.2% longer. For ten cells drawn at random across the films, r²SCAN in VASP (at 600 eV, with its own PAW datasets) gave gaps at Γ 1.2 to 2.7% narrower than our DFT code's, and pressures of 0.8 to 1.1 GPa, which our DFT code's stiffnesses turn into 0.8 to 1.2% more volume. With harder datasets, at 750 eV and Γ alone, one of them had −0.6 GPa.", "lab_check": "Measured amorphous oxides with Sn, Si or Mg were compared with the nearest of our films, or with a mean of two. Films with W, Al, Hf or any other added cation weren't checked, nor were any masses, edges or permittivities. Four densities, of In–Si and In–Sn oxides, were 7.2% off in r²SCAN (root mean square), and their changes by 60% of the measured ones, which misses our bars of 5 and 50%. In–Si's three were 5 to 9% too high and In–Sn's 4% too low, but they were measured in different ways. With no bar set, ours were 16 and 21% denser than an ALD Sn–Zn oxide and SnO₂ from solution. The peaks of nine In–O, Sn–O and Zn–O bond lengths were 0.8% off (root mean square), within our bar of 2%. Against six measured gaps of oxides with Sn or Mg, HSE06's were 17 to 45% too narrow (31% on average), which misses our bar of 15%, r²SCAN's 63% and TASK's 36%, while DD-RSH-CAM's were on average 18% too wide. HISS's and DD-PBE0's were 12 and 15% off, either way (root mean squares). No method gave the changes from film to film better than guessing none, though the papers' ways of reading a gap differ by about as much as their films do. A measured gap is an extrapolated onset, which leaves out the tail states that set these.", "network_in_r²SCAN": {"percent_of_atoms_by_their_number_of_bonds": {"In": {"4": 2, "5": 37, "6": 59, "7": 2}, "Hf": {"5": 2, "6": 68, "7": 30}, "Zn": {"3": 2, "4": 67, "5": 29, "6": 2}, "O": {"2": 0, "3": 28, "4": 69, "5": 2}}, "bonds'_quartiles_Å": {"In–O": [2.116, 2.168, 2.237], "Hf–O": [2.052, 2.114, 2.196], "Zn–O": [1.958, 1.997, 2.069]}, "percent_of_linked_polyhedra_that_share": {"a corner": 72, "an edge": 27, "a face": 1}, "radius_of_a_cell's_widest_void_to_the_nuclei_Å": 2.4, "Bragg_strength": 0.2, "percent_of_crystal-like_atoms": 2, "mean_Bader_charges_e": {"In": 1.93, "Hf": 2.69, "Zn": 1.31, "O": -1.31}}, "edge_states_in_HSE06": {"highest_filled": {"atoms_that_it_is_spread_over": 8, "percent_on": {"In": 3, "Hf": 1, "Zn": 7, "O": 89}}, "lowest_empty": {"atoms_that_it_is_spread_over": 121, "percent_on": {"In": 31, "Hf": 2, "Zn": 13, "O": 53}}}, "warnings_on_these_values": ["permittivities: soft_polar_mode (in 6 of 6 cells)", "DD-PBE0's ε∞: coarse_field_mesh (in 6 of 6 cells)"], "values": {"gap, in eV": {"mean": {"r²SCAN": 1.48, "TASK": 2.36, "HSE06": 2.5, "HISS": 3.39, "DD-PBE0": 3.22, "DD-RSH-CAM": 3.97}, "standard_deviation_over_cells": {"r²SCAN": 0.15, "TASK": 0.18, "HSE06": 0.18, "HISS": 0.19, "DD-PBE0": 0.18, "DD-RSH-CAM": 0.23}}, "valence edge against a reference at the O atoms, in eV": {"mean": {"r²SCAN": -10.2, "TASK": -10.71, "HSE06": -10.97, "HISS": -11.99, "DD-PBE0": -11.39, "DD-RSH-CAM": -12.18}, "standard_deviation_over_cells": {"r²SCAN": 0.14, "TASK": 0.15, "HSE06": 0.16, "HISS": 0.16, "DD-PBE0": 0.16, "DD-RSH-CAM": 0.2}}, "conduction edge against a reference at the O atoms, in eV": {"mean": {"r²SCAN": -8.73, "TASK": -8.35, "HSE06": -8.47, "HISS": -8.61, "DD-PBE0": -8.18, "DD-RSH-CAM": -8.21}, "standard_deviation_over_cells": {"r²SCAN": 0.03, "TASK": 0.04, "HSE06": 0.03, "HISS": 0.04, "DD-PBE0": 0.03, "DD-RSH-CAM": 0.04}}, "electron's effective mass, in m₀": {"mean": {"r²SCAN": 0.272, "TASK": 0.324, "HSE06": 0.288}, "standard_deviation_over_cells": {"r²SCAN": 0.003, "TASK": 0.004, "HSE06": 0.003}}, "optical permittivity ε∞": {"mean": {"r²SCAN": 4.41, "DD-PBE0": 3.99}, "standard_deviation_over_cells": {"r²SCAN": 0.04, "DD-PBE0": 0.04}}, "ions' part of the static permittivity": {"median": {"r²SCAN": 13.2}, "standard_deviation_over_cells": {"r²SCAN": 0.9}}, "density, in g/cm³": {"mean": {"r²SCAN": 7.16}, "standard_deviation_over_cells": {"r²SCAN": 0.07}}, "mean In–O bond, in Å": {"mean": {"r²SCAN": 2.187}, "standard_deviation_over_cells": {"r²SCAN": 0.006}}, "mean Hf–O bond, in Å": {"mean": {"r²SCAN": 2.133}, "standard_deviation_over_cells": {"r²SCAN": 0.016}}, "mean Zn–O bond, in Å": {"mean": {"r²SCAN": 2.028}, "standard_deviation_over_cells": {"r²SCAN": 0.015}}, "mean number of bonds of In": {"mean": {"r²SCAN": 5.62}, "standard_deviation_over_cells": {"r²SCAN": 0.07}}, "mean number of bonds of Hf": {"mean": {"r²SCAN": 6.28}, "standard_deviation_over_cells": {"r²SCAN": 0.15}}, "mean number of bonds of Zn": {"mean": {"r²SCAN": 4.33}, "standard_deviation_over_cells": {"r²SCAN": 0.16}}, "mean number of bonds of O": {"mean": {"r²SCAN": 3.74}, "standard_deviation_over_cells": {"r²SCAN": 0.06}}}, "ageing_in_r²SCAN": {"trials": 3284, "distinct_lower_forms_found,_summed_over_their_rounds": 16, "lower_forms_taken": 8, "each_cell's_fall_in_energy_eV": [0.19, 0.06, 0.51, 0.0, 0.5, 0.06], "like_trials_afterwards_at_random_sites": 144, "falls_of_over_0.04_eV_in_those": []}, "note_on_the_runs": "A run of the ageing, or of its test, holds up to about 50 relaxations, of which only the longest gives the steps and atoms below. A figure in a warning there is one run's.", "run_times": ["anneals by molecular dynamics, and relaxations with a learned potential, and not DFT, 3 runs (145 atoms): 122 to 850 s each on one shared H100.", "r²SCAN relaxation of the atoms and the volume, in our DFT code, 14 runs (145 atoms): 18 to 153 s each on 16 vCPUs (AMD EPYC, Intel Xeon).", "rough r²SCAN relaxations that age the cell, in our DFT code, 1097 runs (144 to 146 atoms): 147 to 2,067 s each on 8 vCPUs (AMD EPYC, Intel Xeon).", "r²SCAN relaxations of the ageing's lower forms, in our DFT code, 8 runs (145 atoms): 39 to 126 s each on 16 vCPUs (AMD EPYC, Intel Xeon).", "permittivities by perturbation theory, in r²SCAN and then DD-PBE0, in our DFT code, 6 runs (145 atoms): 72 to 89 s each on one H100.", "single points in r²SCAN, TASK, HSE06, HISS, DD-PBE0, DD-RSH-CAM, with the search for lower states, in our DFT code, 6 runs (145 atoms): 174 to 213 s each on one H100.", "effective masses by perturbation theory, in r²SCAN, TASK and HSE06, in our DFT code, 6 runs (145 atoms): 20 to 36 s each on one H100.", "r²SCAN relaxations that test the cell's ageing, in our DFT code, 6 runs (144 to 146 atoms): 1,435 to 2,798 s each on 16 vCPUs (AMD EPYC, Intel Xeon)."]}